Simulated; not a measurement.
{"formula": "K3Pb2USe6", "space_group": "C2/m", "property": "magnetic ordering temperature, exchange couplings and magnons", "method": {"name": "r²SCAN+rVV10 fit to collinear orders' energies, with a classical Monte Carlo", "program": "The DFT code and UppASD 6.0.2", "known_error": "Our tests had too few crystals with such spins to give its error."}, "notes": ["The couplings are from the energies of collinear orders, with the relaxed crystal held. 10 runs were made, in cells of up to 24 atoms. The k-meshes have 12 to 18 points.", "The Curie–Weiss temperature is much rougher than an ordering temperature, and can have the wrong sign where couplings compete.", "With the same couplings, quantum spins S would have mean-field and Curie–Weiss temperatures (S + 1)/S times as large as these classical ones.", "The remaining notes are on the crystal's structure and ground state.", "A partly filled 5f shell has several states in r²SCAN, and a calculation can end in one that is up to 0.1 eV per atom above the lowest, with another gap and another ranking of the magnetic orders.", "The ground state's moments on uranium are the spins alone, without the orbital moments that spin–orbit coupling brings. The real moments on uranium, and their order, may be quite different, or they may vanish.", "r²SCAN puts the filled 5f levels of uranium too high and the empty ones too low, so the real gap may be much wider than r²SCAN's.", "With spin–orbit coupling a gap in r²SCAN+rVV10 is usually too narrow, so it needn't be nearer the real one than the gap without.", "r²SCAN+rVV10 can choose the wrong magnetic order, or give one to a crystal that really has none."], "caution": "Some of these results are doubtful; see the notes after them.", "values": {"neel_temperature_K": null}, "structure": {"cell": {"a": 7.536, "b": 13.025, "c": 7.842, "beta": 108.66}, "sites": [["K", "2a", 0, 0, 0], ["K", "4g", 0, 0.3238, 0], ["Pb", "4h", 0, 0.165, 0.5], ["U", "2d", 0, 0.5, 0.5], ["Se", "4i", 0.2688, 0, 0.7139], ["Se", "8j", 0.2226, 0.3475, 0.7114]], "relaxed_in": "r²SCAN+rVV10", "starting_structure": "a calculated one from the Alexandria database"}, "ground_state": {"method": "r²SCAN+rVV10", "program": "dft", "energy_above_hull_meV_per_atom": 0, "magnetic_order": "antiferromagnetic"}, "notes_on_the_results": {"notes": ["The fit is too poor for any of the figures below to be given as a value. Such a misfit comes from couplings of more than two spins, from orbitals that are filled differently in different orders, or from longer couplings than could be fitted.", "They are fitted to E = −Σ J e·e over pairs of unit vectors, so a positive J favours parallel spins. There are 4 couplings, out to 9.0 Å, which take in those of longer bonds. Of the couplings, 3 are too small to tell from none, and taken as none. The fit misses the energies by 0.24 meV per spin, where those energies span 1.0 meV per spin. The spins are U 1.0 μB, as their shares of the net moment when all are parallel. Spin–orbit coupling is left out, and the functional describes the f moments of U badly, so what follows may be far from the truth.", "The chief couplings in meV, each with the first atom's number of such neighbours and how their spins lie: U–U −0.21 (4 at 7.52 Å, opposed).", "All of one atom's couplings add up to: U +0.83 meV. In such a sum each counts as positive where it favours this order. In the model, parallel spins lie 0.83 meV per spin above this order, with the structure held.", "In the model this order is stable against every small turn, so no spiral, canting or other order lies lower.", "In a classical Monte Carlo (UppASD) it orders at 1.4 K, against 3.2 K in mean field. In one direction its order has next to no stiffness, since its layers or chains are hardly coupled or since couplings cancel, and a lone layer or chain of such spins never quite orders. So the Monte Carlo's figure is only an estimate: the temperature at which the order spreads across the finite sample that was simulated, or across one of its layers. Whether and where the real crystal orders would depend on its anisotropy and on quantum fluctuations, which are left out. The Curie–Weiss temperature is −3.2 K for these classical spins.", "Magnons, by UppASD's linear spin-wave theory without anisotropy: their band is 1.7 meV wide, and long waves travel at 1.6 km/s in the fastest direction. The long waves' speed in the slowest direction couldn't be settled.", "The remaining notes are on the crystal's structure and ground state.", "The spins lie 7.5 Å or more apart and hardly couple, so they would be paramagnetic at all but the lowest temperatures.", "The ground state's band edges weren't searched for again with spin–orbit coupling, so its gap with that may be too wide."]}, "run_times": {"this_property": ["r²SCAN+rVV10 single point, 10 runs (24 atoms, spin-polarised): from 6 s (12 k-points) to 25 s (18 k-points) on 16 vCPUs, summing to 2.6 min.", "UppASD, classical Heisenberg Monte Carlo temperature scan with the model's ground state and spin waves (2 spins and 4 couplings per cell, supercells of some thousands of spins): 19 s on 16 vCPUs (Intel Xeon).", "Together these used 47 vCPU-minutes."]}}